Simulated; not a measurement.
{"formula": "Na6Mo10O33", "space_group": "P-1", "property": "relaxed structure and formation energy", "method": {"name": "r²SCAN", "program": "dft", "known_error": "On oxides and halides in our tests, it missed measured formation enthalpies by 0.07 eV per atom and volumes by 1% on average. Its competing phases and elements may have used any of our builds. Put on one zero, their energies agreed within 0.13 meV per atom in nine of ten, but about one magnetic run in fifty ended in another state."}, "notes": ["The hull is built from a list of measured and predicted phases of these elements, in the same method. Most of those were relaxed by a learned potential and then loosely by DFT, which in a few left the potential's cell as it was.", "In our tests the cohesive energies of 22 transition metals missed by 0.4 eV per atom on average, and a compound carries its elements' errors in proportion.", "A label such as Na1 counts that element's sites, in the structure's order.", "The formation energy is relative to bcc Na, bcc Mo and O₂ molecules.", "Our list of phases has no other structure of this formula, so none was compared.", "In a wide-gap oxide of Ti, V, Nb, Ta, Mo or W, the gap in r²SCAN is typically 0 to 15% below the measured edge of absorption, by our tests."], "caution": "Some of these results are doubtful; see the notes after them.", "structure": {"cell": {"a": 7.547, "b": 8.14, "c": 12.348, "alpha": 70.8, "beta": 70.85, "gamma": 80.2}, "sites": [["Na", "2i", 0.1247, 0.8699, 0.7558], ["Na", "2i", 0.3728, 0.5453, 0.2481], ["Na", "2i", 0.39, 0.1432, 0.2153], ["Mo", "2i", 0.0481, 0.2695, 0.5054], ["Mo", "2i", 0.1716, 0.4258, 0.6832], ["Mo", "2i", 0.2133, 0.1109, 0.9802], ["Mo", "2i", 0.2224, 0.5196, 0.9672], ["Mo", "2i", 0.451, 0.734, 0.4884], ["O", "1a", 0, 0, 0], ["O", "2i", 0.0185, 0.0642, 0.5997], ["O", "2i", 0.0108, 0.3466, 0.0085], ["O", "2i", 0.0347, 0.5803, 0.3746], ["O", "2i", 0.0954, 0.5736, 0.7639], ["O", "2i", 0.1855, 0.2498, 0.3677], ["O", "2i", 0.1707, 0.224, 0.7917], ["O", "2i", 0.1949, 0.6635, 0.5173], ["O", "2i", 0.1966, 0.0628, 0.1299], ["O", "2i", 0.2894, 0.4923, 0.0922], ["O", "2i", 0.2836, 0.309, 0.5342], ["O", "2i", 0.3578, 0.6744, 0.8497], ["O", "2i", 0.3509, 0.321, 0.9166], ["O", "2i", 0.3893, 0.972, 0.9269], ["O", "2i", 0.393, 0.8434, 0.5926], ["O", "2i", 0.4448, 0.887, 0.3563], ["O", "2i", 0.4321, 0.4711, 0.62]], "relaxed_in": "r²SCAN", "before_relaxation": {"source": "a measured one from the Crystallography Open Database", "space_group": "P-1", "cell": {"a": 7.576, "b": 8.049, "c": 12.102, "alpha": 71.16, "beta": 72.66, "gamma": 79.26}, "sites": [["Na", "2i", 0.1324, 0.8904, 0.761], ["Na", "2i", 0.3551, 0.6541, 0.2338], ["Na", "2i", 0.3951, 0.1598, 0.2156], ["Mo", "2i", 0.0516, 0.2727, 0.5006], ["Mo", "2i", 0.1765, 0.4316, 0.6809], ["Mo", "2i", 0.2116, 0.1084, 0.9831], ["Mo", "2i", 0.2191, 0.5177, 0.972], ["Mo", "2i", 0.4508, 0.7299, 0.4922], ["O", "1a", 0, 0, 0], ["O", "2i", 0.0108, 0.0807, 0.6116], ["O", "2i", 0.0179, 0.3422, 0.0088], ["O", "2i", 0.0367, 0.56, 0.377], ["O", "2i", 0.1096, 0.5738, 0.7682], ["O", "2i", 0.1652, 0.2123, 0.3732], ["O", "2i", 0.1725, 0.2247, 0.7866], ["O", "2i", 0.1995, 0.6635, 0.5198], ["O", "2i", 0.2116, 0.0412, 0.1331], ["O", "2i", 0.2786, 0.4834, 0.1103], ["O", "2i", 0.2814, 0.3127, 0.5294], ["O", "2i", 0.3498, 0.6764, 0.8629], ["O", "2i", 0.3537, 0.3149, 0.9254], ["O", "2i", 0.3848, 0.974, 0.9212], ["O", "2i", 0.4013, 0.8417, 0.5972], ["O", "2i", 0.4371, 0.8833, 0.3596], ["O", "2i", 0.4391, 0.4651, 0.6206]]}}, "values": {"formation_energy_eV_per_atom": -2.144, "energy_above_hull_meV_per_atom": 17, "cohesive_energy_eV_per_atom": 5.34, "band_gap_eV": 3.35, "gap_is_direct": false, "least_direct_gap_eV": 3.45, "density_g_per_cm3": 4.0, "volume_Å3_per_atom": 13.78, "magnetic_order": "none", "dimensions_of_bonding": 3, "is_polar": false, "nearest_neighbours_Å": {"Mo–O": 1.7, "Na–O": 2.31}, "neighbours": {"Na1": "7 O (5 at 2.33 to 2.48 and 2 at 2.81 to 3.15 Å) [1 more O at 3.32 Å]", "Na2": "6 O at 2.39 to 2.72 Å", "Na3": "6 O (5 at 2.31 to 2.38 and 1 at 2.85 Å) [1 more O at 3.33 Å]", "Mo1": "6 O (5 at 1.70 to 2.10 and 1 at 2.52 Å) [MoO₆ octahedron, uneven bonds, angles 70 to 107°]", "Mo2 and Mo3": "6 O (4 at 1.70 to 1.95 and 2 at 2.21 to 2.31 Å) [MoO₆ octahedron, uneven bonds, angles 70 to 105°]", "Mo4": "5 O at 1.71 to 2.13 Å [distorted MoO₅ square pyramid; 1 more O at 2.85 Å]", "Mo5": "6 O (2 at 1.70 to 1.71 and 4 at 1.92 to 2.36 Å, the nearest two 106° apart) [MoO₆ octahedron, uneven bonds, angles 71 to 106°]", "O1": "2 Mo at 1.89 Å (180° apart)", "O2, O5, O14, O15 and O16": "1 Mo at 1.70 to 1.72 Å and 1 Na at 2.31 to 2.43 Å", "O3": "3 Mo (1 at 1.89, 1 at 2.13 and 1 at 2.29 Å) and 1 Na at 2.81 Å", "O4": "3 Mo (1 at 1.93, 1 at 2.10 and 1 at 2.52 Å, the nearest two 110° apart) and 1 Na at 2.54 Å", "O6 and O10": "1 Mo at 1.71 to 1.72 Å and 2 Na (1 at 2.32 to 2.39 and 1 at 2.72 to 2.85 Å)", "O7": "2 Mo at 1.74 and 2.31 Å (138° apart) and 1 Na at 3.15 Å", "O8": "3 Mo (1 at 1.91, 1 at 2.00 and 1 at 2.29 Å, the nearest two 148° apart)", "O9": "1 Mo at 1.73 Å and 2 Na at 2.34 and 2.45 Å", "O11": "3 Mo (1 at 1.92, 1 at 2.02 and 1 at 2.21 Å)", "O12": "1 Mo at 1.73 Å and 3 Na (1 at 2.38, 1 at 2.48 and 1 at 2.71 Å)", "O13": "2 Mo at 1.92 and 1.95 Å (116° apart) and 1 Na at 2.49 Å", "O17": "3 Mo (1 at 1.91, 1 at 2.21 and 1 at 2.36 Å) and 1 Na at 2.49 Å"}, "shortest_distances_of_other_pairs_Å": {"Mo–Mo": 3.23, "Na–Mo": 3.34, "Na–Na": 3.4}, "lowest_mixture_of_other_formulas": [{"formula": "Na2Mo2O7", "space_group": "Cmce", "share_of_atoms": 0.673, "formation_energy_eV_per_atom": -2.205, "structure_is_from": "the Materials Project"}, {"formula": "MoO3", "space_group": "P2_1/c", "share_of_atoms": 0.327, "formation_energy_eV_per_atom": -2.069, "structure_is_from": "the Materials Project"}], "energy_above_that_mixture_meV_per_atom": 17}, "measured": ["Measured at an unlisted temperature: a = 7.576 Å, b = 8.049 Å, c = 12.102 Å, α = 71.16°, β = 72.66° and γ = 79.26° (Gatehouse et al., Journal of Solid State Chemistry 46, 269, 1983; COD 1534417). The relaxed volume is 1.8% larger. In the measured cell, the relaxed fractional coordinates put the farthest atom 0.83 Å from its measured place.", "Measured: volume 13.54 Å³/atom (diffraction)."], "notes_on_the_results": {"notes": ["DFT reaches this structure both by itself and after a learned potential has taken the relaxation's first steps. No distortion of lower symmetry was looked for, except any that an order of spins or orbitals brings, so the crystal may be unstable against one.", "The crystal's relaxation moved far from the starting structure.", "Through its 7 O, Na1 shares edges with 2 Mo, and corners with 3 Na and 6 Mo. Through its 6 O, Na2 shares a face with 1 Na, edges with 2 Mo, and corners with 1 Na (Na–O–Na 126°) and 7 Mo. Through its 6 O, Na3 shares a face with 1 Na, and corners with 2 Na (Na–O–Na 102 to 105°) and 6 Mo. Through its 5 to 6 O, each Mo shares edges with 0 to 2 Na and 1 to 4 Mo, and corners with 3 to 4 Na and 1 to 3 Mo (Mo–O–Mo 138 to 180°).", "The MoO₃ in the mixture lies 28 meV per atom below a measured form, which is in space group Pnma (COD 9014987).", "No moments survive from a start with parallel spins.", "The band gap is indirect, from the zone-boundary point k = (0, 0, 0.5) to a point near k = (0.54, 0.42, 0.5). The least direct gap lies at a point near k = (0.5, 0.25, 0.17). Here k is in the reciprocal axes of the conventional cell."]}, "run_times": {"relaxation_and_ground_state": ["The learned potential PET-MAD, first guess at the structure, which DFT may not use (49 atoms): 43 s on 4 vCPUs (AMD EPYC).", "r²SCAN single point, 3 runs (49 atoms): from 59 s (18 k-points, spin-polarised) to 82 s (72 k-points) on 4 vCPUs (AMD EPYC), summing to 3.4 min.", "r²SCAN relaxation, 2 runs (49 atoms): 60 s (18 k-points, 7 steps) and 92 s (12 k-points, 10 steps) on 4 vCPUs.", "r²SCAN single point with band energies (49 atoms, 18 k-points, bands at 93 k-points): 4 s on one H100 GPU.", "r²SCAN single point with band energies, 2 runs (49 atoms, 18 k-points): 72 s (bands at 15 k-points) and 1.8 min (bands at 59 k-points) on 4 vCPUs (Intel Xeon).", "Together these used 38 vCPU-minutes and 4 s of an H100."]}}